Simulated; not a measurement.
{"formula": "Ba4AsSe3", "space_group": "I4/mmm", "property": "magnetic ground state among collinear orders", "method": {"name": "r²SCAN+rVV10", "program": "dft", "known_error": "On metals with no moment on V to Ni or in an f shell in our tests, it told rightly whether a magnet has a net moment or is an antiferromagnet in 4 of 7, gave moments to 7 of 18 that have no magnetic order, and made weak magnets' moments several times too large. Its competing phases and elements may have used any of our builds. Put on one zero, their energies agreed within 0.13 meV per atom in nine of ten, but about one magnetic run in fifty ended in another state."}, "notes": ["The moments are spins alone, and a site's is that within a sphere whose radius is about 0.4 of its atom's shortest bond.", "r²SCAN+rVV10 can give a metal moments that are too large, or that the real one lacks, and can choose the wrong order."], "caution": "Some of these results are doubtful; see the notes after them.", "values": {"magnetic_order": "antiferromagnetic", "kind_of_order_is_decided_in_this_method": false, "net_moment_μB_per_formula_unit": 0.0, "site_moments_μB": {"As": [0.55, -0.55]}, "list_of_orders": [{"order": "the ground state's order (spins opposed in 1/4 of the As–As pairs at 6.61 Å and 1/4 at 8.14 Å)", "energy_meV_per_magnetic_atom": -2.0}, {"order": "parallel spins", "energy_meV_per_magnetic_atom": 0}, {"order": "spins opposed in none of the As–As pairs at 6.61 Å and all at 8.14 Å", "energy_meV_per_magnetic_atom": 0.4}, {"order": "spins opposed in half of the As–As pairs at 6.61 Å and half at 8.14 Å (0.4 μB on As)", "energy_meV_per_magnetic_atom": 33}]}, "structure": {"cell": {"a": 6.602, "c": 13.334}, "sites": [["Ba", "4c", 0, 0.5, 0], ["Ba", "4e", 0, 0, 0.2539], ["As", "2a", 0, 0, 0], ["Se", "2b", 0, 0, 0.5], ["Se", "4d", 0, 0.5, 0.25]], "relaxed_in": "r²SCAN+rVV10", "starting_structure": "a calculated one from the Alexandria database"}, "ground_state": {"method": "r²SCAN+rVV10", "program": "dft", "energy_above_hull_meV_per_atom": 106}, "notes_on_the_results": {"notes": ["By their coarse meshes of k-points, the list's energies can be several meV off.", "The magnetic order is undecided, since the lowest states are too close to rank with confidence. One of them has a net moment of 1.0 μB per formula unit, and the values are for another. Spins are opposed in 1/4 of the As–As pairs at 6.60 Å and in 1/4 at 8.14 Å. The spins form (101) layers 5.9 Å apart, two up and two down.", "This is the lowest state found from six collinear starts. The list's distances and energies, per As, are from rougher runs with fewer k-points, on the structure relaxed from parallel spins. With the two compared states relaxed and with the full k-points, this state lies 2.9 meV per As below parallel spins. The list leaves out the state without moments, which lies at +71.", "In its magnetic order, a distortion shifts atoms by up to 0.03 Å, which is averaged out in the structure that is given."]}}